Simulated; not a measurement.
{"formula": "NbPS", "space_group": "Immm", "property": "relaxed structure and formation energy", "method": {"name": "r²SCAN", "program": "dft", "known_error": "On compounds other than oxides and halides in our tests, it missed measured formation enthalpies by 0.06 eV per atom and volumes by 1.6% on average. Its competing phases and elements may have used any of our builds. Put on one zero, their energies agreed within 0.13 meV per atom in nine of ten, but about one magnetic run in fifty ended in another state."}, "notes": ["A learned potential took the relaxation's first steps, and DFT finished it. No distortion of lower symmetry was looked for, except any that an order of spins or orbitals brings, so the crystal may be unstable against one.", "The hull is built from a list of measured and predicted phases of these elements, in the same method. Most of those were relaxed by a learned potential and then loosely by DFT, which in a few left the potential's cell as it was.", "In our tests the cohesive energies of 22 transition metals missed by 0.4 eV per atom on average, and a compound carries its elements' errors in proportion.", "The states at the Fermi level are averaged over about 0.1 eV.", "The formation energy is relative to bcc Nb, black P (measured enthalpies usually start from red P or else from white P, which lies higher) and orthorhombic S₈.", "Our list of phases has no other structure of this formula, so none was compared."], "values": {"formation_energy_eV_per_atom": -0.965, "energy_above_hull_meV_per_atom": 42, "cohesive_energy_eV_per_atom": 5.22, "band_gap_eV": 0.0, "states_at_fermi_level_per_eV_per_atom": 0.46, "unenhanced_sommerfeld_coefficient_mJ_per_K2_per_mol_of_atoms": 1.09, "density_g_per_cm3": 5.28, "volume_Å3_per_atom": 16.35, "magnetic_order": "none", "dimensions_of_bonding": 3, "is_polar": false, "nearest_neighbours_Å": {"P–P": 2.24, "Nb–P": 2.59, "Nb–S": 2.59}, "neighbours": {"Nb": "4 P at 2.59 Å, 4 S (2 at 2.59 and 2 at 2.62 Å) and 1 Nb at 2.92 Å", "P": "2 P at 2.24 and 2.47 Å and 4 Nb at 2.59 Å", "S": "4 Nb (2 at 2.59 and 2 at 2.62 Å)"}, "lowest_mixture_of_other_formulas": [{"formula": "Nb3S5", "space_group": "P1", "share_of_atoms": 0.533, "formation_energy_eV_per_atom": -1.31, "structure_is_from": "the Materials Project"}, {"formula": "NbP2", "space_group": "C2/m", "share_of_atoms": 0.4, "formation_energy_eV_per_atom": -0.771, "structure_is_from": "the Materials Project"}, {"formula": "P", "share_of_atoms": 0.067}], "energy_above_that_mixture_meV_per_atom": 42}, "measured": ["Measured at an unlisted temperature: a = 3.438 Å, b = 4.725 Å and c = 11.880 Å (Donohue and Bierstedt, Inorganic Chemistry 8, 2690, 1969; COD 4343765). The relaxed volume is 1.7% larger. In the measured cell, the relaxed fractional coordinates put every atom within 0.02 Å of its measured place.", "The measured superconducting critical temperature is 13 K (quoted by Tütüncü et al., Solid State Sciences, 2020).", "Measured: density 5.29 g/cm³ (powder).", "Measured: volume 16.08 Å³/atom (diffraction)."], "structure": {"cell": {"a": 3.494, "b": 4.715, "c": 11.91}, "sites": [["Nb", "4i", 0, 0, 0.3774], ["P", "4g", 0, 0.2378, 0], ["S", "4j", 0.5, 0, 0.2136]], "relaxed_in": "r²SCAN", "before_relaxation": {"source": "a measured one from the Crystallography Open Database", "space_group": "Immm", "cell": {"a": 3.438, "b": 4.725, "c": 11.88}, "sites": [["Nb", "4i", 0, 0, 0.3768], ["P", "4g", 0, 0.235, 0], ["S", "4j", 0.5, 0, 0.212]]}}, "notes_on_the_results": {"notes": ["Through its 4 P and 4 S, Nb shares faces with 3 Nb, edges with 6 Nb, and corners with 2 Nb.", "The relaxed crystal is itself among the listed phases, one from the Materials Project, and the Materials Project or the COD lists a sample in its space group.", "No lower state came from starting with parallel or opposed spins. The first, coarse run had moments, which died in the relaxation."]}, "run_times": {"relaxation_and_ground_state": ["r²SCAN single point, 13 runs: from 3 s (6 atoms, 432 k-points, light settings) to 21 s (12 atoms, 216 k-points, spin-polarised, light settings) on 4 vCPUs, summing to 1.8 min.", "r²SCAN single point (12 atoms, 240 k-points, spin-polarised, light settings): 5 s on 16 vCPUs (AMD EPYC).", "r²SCAN relaxation (6 atoms, 384 k-points, spin-polarised, 6 steps): 20 s on 16 vCPUs (AMD EPYC).", "r²SCAN relaxation (6 atoms, 384 k-points, spin-polarised, 6 steps): 21 s on 4 vCPUs (Intel Xeon 6975P-C).", "r²SCAN single point with band energies (6 atoms, 480 k-points, bands at 408 k-points): 13 s on 4 vCPUs (AMD EPYC).", "Together these used 16 vCPU-minutes."]}}